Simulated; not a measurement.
{"formula": "NaYbP2S6", "space_group": "P-1", "property": "a calculation that gave no result", "of": "relaxed structure and ground state", "method": {"name": "r²SCAN0", "program": "The DFT code and perhaps", "in_general": "The crystal is relaxed with density functional theory in a plane-wave PAW code, using r²SCAN0, a hybrid of r²SCAN with a quarter of exact exchange, with spin. DFT starts from a learned potential's guess (PET-MAD or PET-OMat) where that lies near the starting structure, and from the starting structure too where the guess goes far. A few collinear magnetic orders are tried wherever a moment survives, and the relaxation keeps the starting symmetry unless such an order lowers it. All this is at 0 K, for perfectly ordered crystals, without zero-point energy, spin–orbit coupling, a Hubbard U or long-range dispersion forces. Here r²SCAN relaxes each crystal first and searches its magnetic orders. r²SCAN0 then relaxes it again on a coarser k-mesh, and its energy is corrected to the usual mesh by the change that r²SCAN shows between the two. In HSE06, where we tested it, that leaves an error of about 2 meV per atom in an insulator, and up to 20 in a metal. Where both functionals give a crystal no moments and a gap of over 0.15 eV, and r²SCAN shows that the coarser mesh displaces its structure, that is corrected in the same way."}, "notes": ["Its times may leave out other runs that it had begun."], "structure": {"relaxed_in": null, "starting_structure": "a measured one from the Crystallography Open Database", "before_relaxation": {"space_group": "P-1", "cell": {"a": 6.824, "b": 7.037, "c": 9.107, "alpha": 87.17, "beta": 87.62, "gamma": 88.3}, "sites": [["Na", "2i", 0.0317, 0.1023, 0.2323], ["Yb", "2i", 0.4727, 0.6186, 0.2441], ["P", "2i", 0.15, 0.536, 0.5269], ["P", "2i", 0.4341, 0.8913, 0.9355], ["S", "2i", 0.153, 0.5268, 0.7489], ["S", "2i", 0.2023, 0.7959, 0.059], ["S", "2i", 0.2029, 0.7916, 0.4293], ["S", "2i", 0.3329, 0.3335, 0.4425], ["S", "2i", 0.3536, 0.3193, 0.0595], ["S", "2i", 0.3762, 0.0191, 0.7402]]}}, "notes_on_the_results": {"notes": ["It was stopped before it finished."]}, "run_times": {"this_calculation": ["r²SCAN single point, 23 runs: from 11 s (20 atoms, 72 k-points, light settings) to 14 min (40 atoms, 36 k-points, spin-polarised, light settings) on 16 vCPUs, summing to 2.5 h.", "r²SCAN single point, 3 runs (spin-polarised): from 6.7 min (20 atoms, 200 k-points) to 27 min (40 atoms, 108 k-points) on 32 vCPUs, summing to 44 min.", "r²SCAN relaxation, 3 runs (20 atoms, spin-polarised): from 2.5 min (36 k-points, 5 steps) to 31 min (90 k-points, 9 steps) on 16 vCPUs, summing to 48 min.", "r²SCAN single point, with its SCF unconverged, 2 runs (spin-polarised): 4.0 min (20 atoms, 200 k-points) and 24 min (40 atoms, 108 k-points) on 16 vCPUs.", "r²SCAN0 single point, with its SCF unconverged (20 atoms, 16 k-points, spin-polarised): 2.5 min on 16 vCPUs (AMD EPYC).", "r²SCAN0 single point, with its SCF unconverged (40 atoms, 8 k-points, spin-polarised): 3.8 min on 32 vCPUs (Intel Xeon).", "r²SCAN0 single point (20 atoms, 16 k-points, spin-polarised): 40 min on 16 vCPUs (Intel Xeon).", "r²SCAN0 single point (40 atoms, 8 k-points, spin-polarised): 80 min on 32 vCPUs (Intel Xeon).", "r²SCAN0 relaxation, with its SCF unconverged (40 atoms, 8 k-points, spin-polarised): 4.4 min on 32 vCPUs (Intel Xeon).", "r²SCAN0 relaxation, unfinished (40 atoms, 8 k-points, spin-polarised): 10 h on 32 vCPUs (AMD EPYC).", "Together these used 462 vCPU-hours."]}}